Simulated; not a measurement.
{"step": "TaNF4* → TaF4* + N*", "face": "ε-TaN(10-11)", "about": "Part of a network of reactions for the thermal atomic layer deposition of TaN on itself. The slab was cut from the crystal at rev-vdW-DF2's lattice (a = 5.210, c = 2.913 Å), and is 9.2 Å thick, with its lowest 58% of atoms held and N outermost. In rev-vdW-DF2 it had the lowest surface energy of 12 endings with the film's own formula, of 4 low-index faces that aren't polar, each in its smallest cell. In rev-vdW-DF2's tests of this slab with Cl, CO and an adatom, a finer k-mesh than the energies' moved an energy of adsorption by up to 0.02 eV (0.7%), a wider cell (where the site was the same) by 0.006 eV (0.3%), and more held layers by 0.03 eV (1.1%), where the percentages are of those energies' mean size. Vibrations are taken on a rigid slab, so by the reduced mass the stretch of a bond to one of its N, other than H's, can be a quarter or more too low. The film is taken to be this form of the crystal, though it may grow in another, or be amorphous.", "method": "Plane-wave PAW DFT in our DFT code. rev-vdW-DF2 made the structures and vibrations, from starts that learned potentials proposed, and r²SCAN+rVV10, optB88-vdW and RPBE are single points on those structures. optB88-vdW is close kin to rev-vdW-DF2, so their agreement shows little, and RPBE has no dispersion, so it binds large fragments too weakly. A star marks what is adsorbed. Each fragment is alone in its cell on a clean face, where a film that grows is crowded and rough. Energies are electronic, with no zero-point energy unless they say so. The slab is Ta48N48, with its lowest 56 atoms held, in a cell of 1.12 nm² by 25 Å, with a dipole correction. Its k-mesh is 2×2 shifted for structures and 3×3 shifted for energies, which are extrapolated from a Gaussian smearing of 0.2 eV. Each energy had a search for lower electronic states. rev-vdW-DF2's also tested for a magnet, and the other methods have spin only where it found one. Wavenumbers are with the slab held still, so by the reduced mass the stretch of a bond to one of its atoms is too low, by up to about half where that atom is much the lighter. Reactants and products are each at their lowest found, and apart, from runs that aren't among those timed here. Atoms count as bonded within 1.22 times the sum of their covalent radii plus 0.1 Å, and hollows of different stacking aren't told apart.", "search": "The learned potential PET-MAD began 18 scans and 40 guesses with the bonds half made, and refined the lowest, which it also tried at 24 other places. Another learned potential climbed from 32 copies of the lowest tops. DFT tried 1 of the lowest paths, and a lower one may exist. Moves between sites and conformers are taken to be faster than the step. One calculator jumped between all these structures, which is the likely cause of any warning on its trajectory's energy.", "known_errors": ["Against 15 barriers of small molecules on Ru, Rh, Ir and NiAl, derived from measurements (three are those of functionals that match molecular beams, one of them RPBE), the mean absolute error was 0.41 eV (46% of the mean size) in rev-vdW-DF2, 0.50 (55%) in r²SCAN+rVV10, 0.35 (39%) in optB88-vdW and 0.16 (18%) in RPBE. On average rev-vdW-DF2 put the 7 from the gas 0.56 eV (77%) too low, the 5 splittings on the surface 0.29 eV (31%) too low and the 3 recombinations 0.28 eV (22%) too high. In rev-vdW-DF2, 29 differences between them of over 0.2 eV (0.87 on average) were 58% off, and 86% had the right sign. So rev-vdW-DF2 missed our pass mark (0.2 eV and 25%, with differences under 50% off and 85% right in sign). RPBE met it. Trends between faces are barely tested. No measured case had a halogen, a precursor or a large ligand, or was on Mo or a silicide.", "In all 26 whole reactions that were checked against tabulated enthalpies (of metal halides, carbonyls and RuO₄), all four methods put the way from the gaseous precursor to the film too far uphill, by a mean 1.6 to 1.9 eV a molecule (47% to 57% of the mean size). Their spread doesn't show this error, and how it's shared among the steps is unknown.", "A random 162 steps were searched again on PET-MAD alone, about three times as hard and from another seed. In rev-vdW-DF2 its top was over 0.1 eV lower (about 14% of a typical barrier) in 24, and that much higher in 11. Only 10 of the lower ones were converged saddles that lead to the products, and those were at most 0.5 eV lower.", "As a test of the program alone, VASP made r²SCAN+rVV10 single points on the same structures for 1099 steps of smaller fragments without spin. Its barriers differed from our DFT code's by a mean 0.004 eV (0.6% of their mean size), and by at most 0.03."], "outcome": "The top is a saddle that was converged on DFT's forces, with a negative curvature along its mode. DFT relaxations from its two sides gave the structures before and after it. Those could stop at 0.05 eV/Å, so either may be a shelf and no true minimum.", "top_above_the_reactants_eV": {"rev-vdW-DF2": 1.37, "r²SCAN+rVV10": 1.5, "optB88-vdW": 1.35, "RPBE": 1.45, "range": "0.15 eV, 11% of their mean size (0.15 eV without RPBE)"}, "reaction_energy_eV": {"rev-vdW-DF2": 0.46, "r²SCAN+rVV10": 0.46, "optB88-vdW": 0.4, "RPBE": 0.5, "range": "0.10 eV, 22% of their mean size (0.06 eV without RPBE)", "signs": "agree"}, "rates": {"about": "By transition-state theory, at kT/h over the highest in free energy of the top and the two sides, with no tunnelling, diffusion or count of equivalent paths. Where two fragments meet, a constant is per site, and is to be multiplied by both coverages. The adsorbate's atoms vibrate harmonically on a rigid slab, with imaginary modes and those under 50 cm⁻¹ raised to that, which understates the entropy of what is loosely bound.", "°C": [200, 300, 400], "forward": {"rev-vdW-DF2_zero_point_change_to_the_top_eV": -0.03, "rev-vdW-DF2_prefactor_over_the_top_at_300_°C_per_s": "5.4e+12", "log10_rate_constant_per_s": {"rev-vdW-DF2": [-1.5, 1.0, 2.8], "r²SCAN+rVV10": [-3.0, -0.2, 1.7], "optB88-vdW": [-1.4, 1.1, 2.9], "RPBE": [-2.4, 0.3, 2.1], "range": [1.6, 1.3, 1.2], "range_without_RPBE": [1.6, 1.3, 1.2]}}, "backward": {"rev-vdW-DF2_zero_point_change_to_the_top_eV": -0.01, "rev-vdW-DF2_prefactor_over_the_top_at_300_°C_per_s": "7.2e+12", "log10_rate_constant_per_s": {"rev-vdW-DF2": [3.2, 4.9, 6.1], "r²SCAN+rVV10": [1.8, 3.7, 5.1], "optB88-vdW": [2.8, 4.6, 5.8], "RPBE": [2.8, 4.6, 5.8], "range": [1.4, 1.2, 1.0], "range_without_RPBE": [1.4, 1.2, 1.0]}}}, "in_rev-vdW-DF2": {"apart": {"TaNF4*": "Ta to 1 N and 2 Ta; F to 1 Ta (×2); N to 2 Ta", "TaF4*": "Ta to 1 N and 4 Ta; F to 1 Ta (×3)", "N*": "N to 3 Ta"}, "along_the_path": {"before": {"eV_against_the_top_on_the_structures_mesh": -0.97, "parting_Ta1–N6_Å": 1.94, "bonded": "Ta to 2 N and 3 Ta; F to 1 Ta (×2); N to 2 Ta"}, "top": {"eV_against_the_top_on_the_structures_mesh": 0.0, "parting_Ta1–N6_Å": 3.24, "bonded": "Ta to 2 N and 4 Ta; F to 1 Ta (×2); N to 3 Ta"}, "after": {"eV_against_the_top_on_the_structures_mesh": -0.01, "parting_Ta1–N6_Å": 3.5, "bonded": "Ta to 2 N and 4 Ta; F to 1 Ta (×2); N to 3 Ta"}}, "at_the_top": {"bonds_to_the_slab_Å": {"Ta1–N(s)": [2.04, 2.31], "Ta1–Ta(s)": [3.04, 3.2, 3.21, 3.62], "F4–Ta(s)": [2.06], "F5–Ta(s)": [2.35], "N6–Ta(s)": [1.96, 2.14, 2.38]}, "own_bonds_Å": {"Ta1–F2": 1.91, "Ta1–F3": 1.88, "Ta1–F4": 2.09, "Ta1–F5": 2.03}, "bader_charge_e": -1.4, "bader_charges_e": {"Ta1": 2.67, "F2": -0.65, "F3": -0.62, "F4": -0.71, "F5": -0.72, "N6": -1.37}, "work_function_eV": {"clean": 4.28, "with_it": 5.21}, "d_band_centre_of_the_bonded_atoms_when_clean_eV": 0.92, "largest_move_of_a_slab_atom_Å": 0.2, "wavenumbers_cm-1": "44 70 81 106 122 142 172 216 244 268 281 393 421 427 448 585 624 638", "structure_Å": "Ta1 0.00 0.00 1.30; F2 0.65 -1.50 2.29; F3 -1.31 0.16 2.64; F4 2.04 0.42 1.48; F5 0.08 2.03 1.37; N6 -2.88 1.13 0.35; Ta(s) -1.64 0.37 -1.22; Ta(s) 0.42 -2.28 -0.90; Ta(s) 0.37 2.95 -0.77; N(s) 0.44 0.86 -0.80; Ta(s) 2.64 0.32 -0.49; N(s) -1.09 -1.25 0.11; Ta(s) -4.85 0.39 -0.76; Ta(s) -2.87 2.90 -0.47"}}, "doubts": ["Some of these results are doubtful; see the notes after them."], "notes_on_the_results": {"doubts": ["On a rigid slab the saddle has no imaginary mode, so its lowest one is left out of the rates."]}, "run_times": ["a search for a fragment's poses with the learned potential PET-MAD (102 atoms): 849 s on 16 vCPUs (AMD EPYC).", "a search for a step's saddles with the learned potential PET-MAD (102 atoms): 786 s on 16 vCPUs (AMD EPYC).", "rev-vdW-DF2 search for a saddle and its ends in our DFT code, with the learned potential PET-MAD choosing the steps (102 atoms): 2,153 s on 16 vCPUs (Intel Xeon).", "rev-vdW-DF2 relaxation of a slab in our DFT code (96 atoms): 72 s on 16 vCPUs (AMD EPYC).", "rev-vdW-DF2 single point on a slab in our DFT code, with a search for lower electronic states, 3 runs (96 to 102 atoms): 51 to 1,028 s each on 16 vCPUs (Intel Xeon).", "r²SCAN+rVV10 single point on a slab in our DFT code, with a search for lower electronic states, 2 runs (96 to 102 atoms): 311 to 514 s each on 16 vCPUs (AMD EPYC, Intel Xeon).", "optB88-vdW single point on a slab in our DFT code, with a search for lower electronic states, 2 runs (96 to 102 atoms): 78 to 304 s each on 16 vCPUs (AMD EPYC, Intel Xeon).", "RPBE single point on a slab in our DFT code, with a search for lower electronic states, 2 runs (96 to 102 atoms): 142 to 153 s each on 16 vCPUs (Intel Xeon).", "searches for saddles and their ends with a learned potential, and not DFT (102 atoms): 34 s on one shared H100.", "rev-vdW-DF2 force constants of an adsorbate by finite differences in our DFT code (102 atoms): 2,321 s on 16 vCPUs (Intel Xeon)."]}